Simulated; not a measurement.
{"formula": "CsTlNiF6", "space_group": "Imma", "property": "band gap", "method": {"name": "HSE06, without phonons or spin–orbit coupling, but for the values that name the coupling", "program": "dft", "known_error": "In our tests on 44 magnetic insulators of 3d metals, HSE06 missed the measured gap, mostly an edge of absorption, by 0.7 eV on average, and was usually too wide."}, "notes": ["HSE06's band edges were sought on its k-mesh, at points where the ground state's bands lie at or near their edges, and where its own levels pointed to a narrower gap. So a place that symmetry doesn't fix is usually taken from those bands, and is only rough.", "Excitations within a partly filled d shell can absorb light far below this gap.", "That is with the moments along c, and is only an estimate, since a magnet's band edges may be other states in the two methods.", "Coordinates of k are in the reciprocal axes of the conventional cell.", "The remaining notes are on the crystal's structure and ground state.", "r²SCAN+U can choose the wrong magnetic order, or give one to a crystal that really has none."], "structure": {"cell": {"a": 7.554, "b": 7.913, "c": 10.618}, "sites": [["Cs", "4e", 0, 0.25, 0.5864], ["Tl", "4a", 0, 0, 0], ["Ni", "4c", 0.25, 0.25, 0.25], ["F", "4e", 0, 0.25, 0.2955], ["F", "4e", 0, 0.25, 0.9039], ["F", "16j", 0.2185, 0.0681, 0.1189]], "relaxed_in": "r²SCAN+U (U = 2.4 eV on Ni)", "starting_structure": "a calculated one from the Alexandria database"}, "values": {"band_gap_eV": 3.12, "gap_type": "indirect, but nearly direct", "valence_top_at": "near k = (0, 0.67, 0)", "conduction_bottom_at": "Γ", "least_direct_gap_eV": 3.14, "least_direct_gap_at": "Γ", "band_gap_with_spin_orbit_eV": 3.09, "sizes_of_the_largest_moments_within_atomic_spheres_μB": {"Ni": 1.74}}, "ground_state": {"method": "r²SCAN+U", "program": "dft", "energy_above_hull_meV_per_atom": 5, "band_gap_eV": 2.21, "band_gap_with_spin_orbit_eV": 2.18, "magnetic_order": "antiferromagnetic"}, "notes_on_the_results": {"notes": ["The gap with spin–orbit coupling is HSE06's, less the 0.03 eV that the coupling takes from the gap in r²SCAN+U on this structure."]}, "run_times": {"this_property": ["HSE06 single point with band energies (18 atoms, 3×3×3 k-mesh, bands at 5 k-points, spin-polarised): 87 s on 16 vCPUs (Intel Xeon Platinum 8488C)."]}}